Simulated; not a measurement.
{"formula": "Mg3Co2Ga7", "space_group": "C2/c", "property": "plasma frequency and Fermi velocity", "method": {"name": "r²SCAN", "program": "The DFT code and BoltzTraP2 26.3.1", "known_error": "In our tests on 28 metals, its plasma frequencies missed the measured ones by 13% in the median and were mostly too high, most of all in the magnets Fe and FeSn, at 1.7 and 2.6 times the measured."}, "notes": ["BoltzTraP2 interpolated the bands from 9051 irreducible k-points. The sums over the Fermi surface are at 300 K, without spin–orbit coupling. The plasma frequency is Drude's, unscreened. All electrons are taken to have one mean free path λ, which isn't calculated. Correlations that make electrons heavier are left out."], "values": {"plasma_frequency_eV": 3.2, "rms_fermi_velocity_1e5_m_per_s": 4.02, "resistivity_times_mean_free_path_1e-16_ohm_m2": 20.9, "lowest_plasma_frequency_eV": 2.1, "highest_plasma_frequency_eV": 3.86, "resistivity_times_mean_free_path_along_best_axis_1e-16_ohm_m2": 15.7, "resistivity_times_mean_free_path_along_worst_axis_1e-16_ohm_m2": 39.2}, "structure": {"cell": {"a": 8.99, "b": 9.373, "c": 9.265, "beta": 93.75}, "sites": [["Mg", "4e", 0, 0.1481, 0.25], ["Mg", "8f", 0.1928, 0.4455, 0.3043], ["Co", "8f", 0.242, 0.2741, 0.8554], ["Ga", "4e", 0, 0.7679, 0.25], ["Ga", "8f", 0.0655, 0.3709, 0.0178], ["Ga", "8f", 0.1236, 0.0679, 0.9729], ["Ga", "8f", 0.2222, 0.3334, 0.6018]], "relaxed_in": "r²SCAN", "starting_structure": "a calculated one from the Materials Project"}, "ground_state": {"method": "r²SCAN", "program": "dft", "energy_above_hull_meV_per_atom": 0, "magnetic_order": "none"}, "notes_on_the_results": {"notes": ["The plasma frequency is 3.86 eV at 3° from a, 3.39 along b and 2.10 at 3° from the normal to the ab plane, with a root mean square of 3.20. On their own k-mesh, these sums have 0.39 states per eV and atom at the Fermi level.", "The resistivity times λ is 15.7 × 10⁻¹⁶ Ω m² at 4° from a, 18.5 along b and 39.2 at 4° from the normal to the ab plane, with a harmonic mean of 20.9."]}, "run_times": {"this_property": ["r²SCAN single point with band energies, 22 runs (24 atoms, 135 k-points): from 26 s (bands at 57 k-points) to 4.2 min (bands at 1,020 k-points) on 16 vCPUs (AMD EPYC), summing to 46 min.", "BoltzTraP2, band interpolation and Boltzmann transport, 5 runs (24 atoms): from 3 s (8 bands, 57 irreducible k-points) to 63 s (9 bands, 3,060 irreducible k-points) on 4 vCPUs (AMD EPYC), summing to 83 s.", "BoltzTraP2, band interpolation and Boltzmann transport (24 atoms, 9 bands, 9,051 irreducible k-points): 3.6 min on 32 vCPUs (Intel Xeon).", "Together these used 14 vCPU-hours."]}}